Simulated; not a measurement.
{"property": "segregation of a dopant, solute or vacancy to a planar fault", "host": "Ru", "host_structure": "fcc", "fault": "intrinsic stacking fault on (1 1 1)", "guest": "Cu on a site of Ru", "series": ["Guests on sites of Ru at the intrinsic stacking fault on (1 1 1) in fcc Ru"], "definition": "A segregation energy is that of the cell with the guest at a site, less that with it at the reference, 12.0 Å from the fault's middle. A negative one means that the fault binds the guest.", "method": "r²SCAN in VASP 6.6.1, with plane waves and PAW, in a fixed periodic cell of 132 sites, in which the faults lie 24 Å apart and the guest 9.3 Å from its images. The learned potential PET-MAD, which knows no charge, relaxed 15 starts, with the guest or its neighbours pushed off each site. r²SCAN relaxed every atom, from each ideal site, with no shake to break a start's symmetry. It took the PAW files Ru and Cu, and our own optimiser moved the atoms. Any Bader charges are critic2's, on VASP's grid, and any moments are within the PAW spheres. The plane waves had a cutoff of 370 eV, with Gaussian smearing of 0.2 eV, and energies are taken to zero width. It was relaxed on 4×4×1 k-points, and its energy is on 7×7×2. Each final structure was run with and without spin, on the coarser mesh, and the lower state kept. PBEsol and RPBE repeated the main sites as single points on r²SCAN's structures, at 370 and 370 eV. The structures were scaled by 0.993 for PBEsol and 1.009 for RPBE, which brings the pure host to that functional's own volume. There is no spin–orbit coupling, and no vibration or temperature. Neighbours are listed out to 3.27 Å, or to 1.22 times the nearest one's distance if that is more. The clean fault's and the perfect crystal's values are from smaller cells, with their own meshes and cutoffs.", "known_errors": "No segregation energy has been checked directly. The changes that they imply in an intrinsic fault's energy missed their check against four measured alloys of Cu and Ag, with 5 to 10% of solute: all fell, as measured, but the median error was 75% (8 mJ/m²), and the three of Cu fell too far. Wider or longer cells, or denser k-meshes, moved the energies of ten substitutional solutes in nonmagnetic elemental metals by 0.005 eV (5%) on average, and at most by 0.02. Larger cells weren't tried in compounds. A search with three times the starts and no symmetry changed one of 13 cases drawn at random, none of them an interstitial, by over 0.01 eV. That was Ni in TiN, by 0.06, which can leave its site in several directions. A metal's expansion is an estimate, corrected by the finer mesh's stress and a guessed stiffness, and can differ by 0.05 Å from its relaxed structure's. Any checks and tests that are quoted were made in another program, our DFT code, on like cells. On six nonmagnetic solutes in metals, the two programs' segregation energies differed on average by 0.005 eV (6%) in r²SCAN, and 0.006 (9%) in PBEsol and RPBE.", "segregation_energy_on_the_site_nearest_the_fault's_middle_eV": {"r2SCAN": 0.308, "PBEsol": 0.308, "RPBE": 0.303}, "agreement": "The methods agree on the sign. They span 0.005, or 2% of their mean size.", "lowest_site_near_the_fault": {"height_ang": -5.43, "segregation_energy_eV": {"r2SCAN": -0.065, "PBEsol": -0.063, "RPBE": -0.063}}, "sites": [{"height_ang": -1.05, "segregation_energy_eV": {"r2SCAN": 0.308, "PBEsol": 0.308, "RPBE": 0.303}, "r2SCAN": {"without_the_guest": {"stacking": "hexagonal", "neighbours_ang": "3 Ru at 2.614, 3 Ru at 2.658, 6 Ru at 2.677"}, "neighbours_ang": "3 Ru at 2.659, 9 Ru at 2.671", "move_off_the_site_ang": 0.05, "bader_charge_e": 0.1, "segregation_on_the_coarser_mesh_eV": 0.33}}, {"height_ang": -3.22, "segregation_energy_eV": {"r2SCAN": 0.058, "PBEsol": 0.062, "RPBE": 0.055}, "r2SCAN": {"without_the_guest": {"stacking": "cubic", "neighbours_ang": "3 Ru at 2.658, 6 Ru at 2.677, 3 Ru at 2.696"}, "neighbours_ang": "3 Ru at 2.678, 3 Ru at 2.688, 6 Ru at 2.703", "move_off_the_site_ang": 0.03, "bader_charge_e": 0.1, "segregation_on_the_coarser_mesh_eV": 0.108}}, {"height_ang": -5.43, "segregation_energy_eV": {"r2SCAN": -0.065, "PBEsol": -0.063, "RPBE": -0.063}, "r2SCAN": {"without_the_guest": {"stacking": "cubic", "neighbours_ang": "3 Ru at 2.666, 6 Ru at 2.677, 3 Ru at 2.696"}, "neighbours_ang": "12 Ru at 2.700", "move_off_the_site_ang": 0.02, "bader_charge_e": 0.1, "segregation_on_the_coarser_mesh_eV": -0.044}}, {"height_ang": -9.79, "segregation_energy_eV": {"r2SCAN": -0.017}, "r2SCAN": {"without_the_guest": {"stacking": "cubic", "neighbours_ang": "9 Ru at 2.676, 3 Ru at 2.682"}, "neighbours_ang": "9 Ru at 2.698, 3 Ru at 2.700", "move_off_the_site_ang": 0.0, "bader_charge_e": 0.1, "segregation_on_the_coarser_mesh_eV": -0.032}}, {"height_ang": -11.97, "role": "the reference", "stands_at_eV": 0.0, "r2SCAN": {"without_the_guest": {"stacking": "cubic", "neighbours_ang": "12 Ru at 2.676"}, "neighbours_ang": "12 Ru at 2.696", "move_off_the_site_ang": 0.0, "bader_charge_e": 0.1}}], "change_in_the_fault's_energy_for_each_percent_of_those_sites_mJ_per_m2": {"about": "It's an estimate for dilute guests spread at random, with no segregation. One part sums the energies on the 6 atomic planes of Ru nearest the fault, and is uncertain by about 2.6, from the reference alone. The other is from the fault's own stress, as each per cent changes the lattice by −0.029%, taken as alike along all axes.", "r2SCAN": 17.6, "its_parts": {"from_the_sites": 15.5, "from_the_lattice": 2.0}}, "relaxation_volume_at_the_reference_from_the_cell's_pressure_r2SCAN_ang3": -1.2, "clean_fault_r2SCAN": {"energy_mJ_per_m2": -605, "expansion_along_the_normal_ang": -0.1, "volume_for_each_site_ang3": 13.51}, "perfect_crystal_r2SCAN": {"space_group": "Fm-3m (225)", "unstrained_cell_to_which_the_indices_refer": {"a_ang": 3.786, "b_ang": 3.786, "c_ang": 3.786, "alpha": 90.0, "beta": 90.0, "gamma": 90.0}, "bulk_modulus_at_fixed_shape_and_sites_GPa": 333}, "structures_r2SCAN": {"about": "The atoms are those nearest the guest, in Å from it, with z along the fault's normal.", "cell_ang": [[8.031, -4.637, 0.0], [0.0, 9.273, 0.0], [0.0, 0.0, 23.945]], "at_a_height_of_-1.05_ang": ["Cu 0.000 0.000 0.000", "Ru 1.321 0.763 2.178", "Ru 0.000 -1.525 2.178", "Ru -1.321 0.763 2.178", "Ru 1.363 0.787 -2.157", "Ru 0.000 -1.574 -2.157", "Ru -1.363 0.787 -2.157", "Ru 1.333 2.314 0.048", "Ru 2.671 -0.002 0.048", "Ru -1.338 -2.312 0.048", "Ru 1.338 -2.312 0.048", "Ru -2.671 -0.002 0.048", "Ru -1.333 2.314 0.048", "Ru -2.673 -1.544 -2.103", "Ru 2.673 -1.544 -2.103", "Ru 0.000 3.087 -2.103", "Ru -2.674 -1.544 2.153", "Ru 2.674 -1.544 2.153", "Ru 0.000 3.088 2.153", "Ru 0.000 0.000 4.317", "Ru -1.334 -0.770 -4.328", "Ru 0.000 1.540 -4.328", "Ru 1.334 -0.770 -4.328", "Ru 2.678 3.081 -2.116", "Ru 4.007 0.779 -2.116", "Ru -1.329 -3.860 -2.116", "Ru 1.329 -3.860 -2.116", "Ru -4.007 0.779 -2.116", "Ru -2.678 3.081 -2.116", "Ru 1.339 -3.865 2.154"], "at_the_reference": ["Cu 0.000 0.000 0.000", "Ru 1.350 0.780 -2.199", "Ru -1.350 -0.780 2.199", "Ru 1.350 -0.780 2.199", "Ru 0.000 -1.559 -2.199", "Ru 0.000 1.559 2.199", "Ru -1.350 0.780 -2.199", "Ru 1.349 2.336 0.000", "Ru 2.698 0.000 0.000", "Ru -1.349 -2.336 0.000", "Ru 1.349 -2.336 0.000", "Ru -2.698 0.000 0.000", "Ru -1.349 2.336 0.000", "Ru 2.668 1.540 2.174", "Ru -2.668 -1.540 -2.174", "Ru 0.000 -3.081 2.174", "Ru 2.668 -1.540 -2.174", "Ru -2.668 1.540 2.174", "Ru 0.000 3.081 -2.174", "Ru -4.010 -0.773 2.188", "Ru 2.675 3.086 -2.188", "Ru -2.675 -3.086 2.188", "Ru 4.010 0.773 -2.188", "Ru -1.336 -3.860 -2.188", "Ru 2.675 -3.086 2.188", "Ru 1.336 -3.860 -2.188", "Ru 4.010 -0.773 2.188", "Ru -4.010 0.773 -2.188", "Ru -1.336 3.860 2.188", "Ru -2.675 3.086 -2.188"]}, "run_times": ["r²SCAN relaxation of the perfect crystal, in VASP (1 atoms): 294 s on 16 vCPUs (AMD EPYC).", "r²SCAN relaxation of a fault, with single points of it and of the perfect crystal, in VASP (11 atoms): 1,839 s on 32 vCPUs (AMD EPYC).", "a search of a guest's sites and forms on the learned potential PET-MAD (132 atoms): 62 s on 16 vCPUs (AMD EPYC).", "r²SCAN runs of the wide cell without a guest, in VASP, 2 runs (132 atoms): 4,457 to 8,462 s each on 32 vCPUs (AMD EPYC).", "r²SCAN relaxation and single point of a guest at one site, in VASP, 5 runs (132 atoms): 6,369 to 7,884 s each on 32 vCPUs (AMD EPYC, Intel Xeon).", "PBEsol search for the perfect crystal's volume, in VASP (1 atoms): 49 s on 16 vCPUs (AMD EPYC).", "PBEsol single points on r²SCAN's structures, in VASP, 4 runs (132 atoms): 4,357 to 5,279 s each on 32 vCPUs (AMD EPYC, Intel Xeon).", "RPBE search for the perfect crystal's volume, in VASP (1 atoms): 65 s on 16 vCPUs (AMD EPYC).", "RPBE single points on r²SCAN's structures, in VASP, 4 runs (132 atoms): 4,187 to 15,863 s each on 32 vCPUs (AMD EPYC)."]}